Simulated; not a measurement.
{"formula": "Y4MnOS6", "space_group": "P6_3mc", "property": "altermagnetism and spin splitting", "method": {"name": "r²SCAN", "program": "dft", "known_error": "Its classing of a given order agreed with a second analysis for all 137 antiferromagnets in our tests, and r²SCAN overstated the largest splitting by 40% in the one metal that we set against photoemission (Yang et al., arXiv:2405.12575)."}, "notes": ["These values belong to the calculated collinear order, which may well not be the real one, and another order would have others.", "A mean splitting is over a k-mesh with points where symmetry allows no splitting, which in our tests made it typically 5% too low, and can hide most of a small one.", "The remaining notes are on the crystal's structure and ground state.", "r²SCAN can choose the wrong magnetic order, or give one to a crystal that really has none."], "caution": "Some of these results are doubtful; see the notes after them.", "values": {"is_altermagnet": true, "largest_spin_moment_within_a_sphere_μB": 4.21, "wave_type": "g", "mean_splitting_in_the_top_1_eV_of_filled_states_eV": 0.011, "mean_splitting_in_the_bottom_1_eV_of_empty_states_eV": 0.01, "largest_splitting_in_those_filled_states_eV": 0.08, "is_clearly_below_other_sorts_of_order": false, "best_other_order_less_best_altermagnet_meV_per_magnetic_atom": -0.1}, "structure": {"cell": {"a": 9.089, "c": 6.547}, "sites": [["Y", "2b", "1/3", "2/3", 0], ["Y", "6c", 0.2001, 0.7999, 0.4685], ["Mn", "2a", 0, 0, 0.2978], ["O", "2b", "1/3", "2/3", 0.3418], ["S", "6c", 0.1274, 0.8726, 0.0728], ["S", "6c", 0.4663, 0.5337, 0.745]], "relaxed_in": "r²SCAN", "starting_structure": "a guess, made by putting other elements into another crystal's structure, and relaxing or resizing it with learned potentials"}, "ground_state": {"method": "r²SCAN", "program": "dft", "energy_above_hull_meV_per_atom": 53, "magnetic_order": "antiferromagnetic"}, "notes_on_the_results": {"notes": ["In the calculated order, spins are opposed in all of the Mn–Mn pairs at 3.27 Å. The real crystal's pattern can be another.", "It is an altermagnet, of g-wave type. No translation or inversion takes one spin's atoms to the other's, but a sixfold screw rotation does. So the two spins' bands are split, with a sign that changes across four surfaces through Γ. Of the orders that were searched, the best that isn't an altermagnet lies within 0.5 meV per Mn of it, which is too close to rank. That compares the best order of each sort on the structure and k-points of the search's rougher runs, and so leaves out what each gains by relaxing. The two oppose about the same shares of the near pairs of spins, so a list of orders by those shares may show them as one. An order that alternates from cell to cell is no altermagnet. For each of the 3 distinct ways to double the cell, the one that is most like this order was also run, with no atom moved from this order's own relaxed structure. The lowest of those, which alternates across the (100) planes, lies within 0.5 meV per Mn of it, which is too close to rank. The energy that is given for the best other order counts the lowest of the doubled cells too.", "The splittings leave out spin–orbit coupling, and are between each band and the same band of the other spin at its k-point. The largest splitting found in the top 1 eV of the filled states is 0.080 eV, between −0.23 and −0.15 eV from the valence top, at a point near k = (0.3, 0, 0.36). Bands are paired in order of energy, which understates a splitting where they cross. Here k is in the reciprocal axes of the conventional cell.", "The remaining notes are on the crystal's structure and ground state.", "Without a U, the gap in r²SCAN of a compound with moments on an open d shell can be several times too narrow."]}, "run_times": {"this_property": ["r²SCAN single point, 3 runs (48 atoms, 48 k-points, spin-polarised): 51 to 81 s each on 16 vCPUs (AMD EPYC), summing to 3.1 min."]}}